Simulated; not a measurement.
{"formula": "La7BBr12", "space_group": "R-3", "property": "relaxed structure and formation energy", "method": {"name": "r²SCAN+rVV10", "program": "dft"}, "notes": ["A learned potential took the relaxation's first steps, and DFT finished it. No distortion of lower symmetry was looked for, except any that an order of spins or orbitals brings, so the crystal may be unstable against one.", "The hull is built from a list of measured and predicted phases of these elements, in the same method. Most of those were relaxed by a learned potential and then loosely by DFT, which in a few left the potential's cell as it was.", "A label such as La1 counts that element's sites, in the structure's order.", "Our list of phases has no other structure of this formula, so none was compared.", "Its gap is called direct or indirect in the zone of the magnetic cell, which is twice as large as the crystal's primitive cell and folds its bands.", "r²SCAN+rVV10 can choose the wrong magnetic order, or give one to a crystal that really has none."], "caution": "Some of these results are doubtful; see the notes after them.", "structure": {"cell": {"a": 15.137, "c": 10.178}, "sites": [["La", "3a", 0, 0, 0], ["La", "18f", 0.0441, 0.1632, 0.3438], ["B", "3b", 0, 0, 0.5], ["Br", "18f", 0.0221, 0.5876, 0.165], ["Br", "18f", 0.0515, 0.1898, 0.8448]], "relaxed_in": "r²SCAN+rVV10", "before_relaxation": {"source": "a calculated one from the Alexandria database", "space_group": "R-3", "cell": {"a": 15.374, "c": 10.45}, "sites": [["La", "3a", 0, 0, 0], ["La", "18f", 0.0421, 0.1619, 0.3479], ["B", "3b", 0, 0, 0.5], ["Br", "18f", 0.0247, 0.5858, 0.1618], ["Br", "18f", 0.0479, 0.1819, 0.84]]}}, "values": {"formation_energy_eV_per_atom": -1.898, "energy_above_hull_meV_per_atom": 33, "cohesive_energy_eV_per_atom": 4.58, "band_gap_eV": 0.21, "gap_is_direct": false, "least_direct_gap_eV": 0.28, "density_g_per_cm3": 4.79, "volume_Å3_per_atom": 33.66, "magnetic_order": "antiferromagnetic", "kind_of_order_is_decided_in_this_method": true, "net_moment_μB_per_formula_unit": 0.0, "dimensions_of_bonding": 3, "is_polar": false, "nearest_neighbours_Å": {"La–B": 2.73, "La–Br": 3.02}, "neighbours": {"La1": "6 Br at 3.02 Å [LaBr₆ octahedron, angles 85 to 95°]", "La2": "1 B at 2.73 Å, 5 Br at 3.02 to 3.14 Å and 4 La (2 at 3.83 and 2 at 3.87 Å) [LaBBr₅ octahedron, angles 83 to 97°]", "B": "6 La at 2.73 Å", "Br1": "3 La (1 at 3.02, 1 at 3.04 and 1 at 3.14 Å)", "Br2": "3 La (1 at 3.02, 1 at 3.08 and 1 at 3.09 Å)"}, "lowest_mixture_of_other_formulas": [{"formula": "La2Br5", "space_group": "P2_1/m", "share_of_atoms": 0.554, "formation_energy_eV_per_atom": -2.213, "structure_is_from": "the Materials Project"}, {"formula": "LaBr", "space_group": "P6_3/mmc", "share_of_atoms": 0.283, "formation_energy_eV_per_atom": -1.605, "structure_is_by_analogy": true}, {"formula": "La4B4Br5", "space_group": "C2/m", "share_of_atoms": 0.163, "formation_energy_eV_per_atom": -1.539, "structure_is_from": "the Materials Project"}], "energy_above_that_mixture_meV_per_atom": 33}, "notes_on_the_results": {"notes": ["Through its 6 Br, La1 shares edges with 6 La. Through its 5 Br, La2 shares edges with 2 La, and corners with 6 La (La–Br–La 77 to 176°). That count leaves out B.", "The formation energy is relative to double hcp La, α-rhombohedral B and solid Br₂.", "In r²SCAN+rVV10, a gap as narrow as this crystal's is often half the real one, or less."], "on_the_method": {"known_error": "On compounds with a large volume per atom in our tests, it missed measured formation enthalpies by 0.06 eV per atom and volumes by 1.7% on average. Its competing phases and elements may have used any of our builds. Put on one zero, their energies agreed within 0.13 meV per atom in nine of ten, but about one magnetic run in fifty ended in another state."}}, "run_times": {"relaxation_and_ground_state": ["The learned potential PET-MAD, first guess at the structure, which DFT may not use (20 atoms): 13 s on 4 vCPUs (AMD EPYC).", "r²SCAN+rVV10 single point, 11 runs: from 8 s (20 atoms, 3×3×3 k-mesh, spin-polarised, light settings) to 47 s (40 atoms, 32 k-points, spin-polarised) on 16 vCPUs, summing to 4.3 min.", "r²SCAN+rVV10 single point (20 atoms, 3×3×3 k-mesh, light settings): 19 s on 4 vCPUs (Intel Xeon).", "r²SCAN+rVV10 relaxation, 3 runs: from 17 s (20 atoms, 4×4×4 k-mesh, 7 steps) to 64 s (20 atoms, 3×3×3 k-mesh, spin-polarised, 9 steps) on 16 vCPUs, summing to 2.1 min.", "r²SCAN+rVV10 single point with band energies, 2 runs (40 atoms, 32 k-points, spin-polarised): 83 s (bands at 35 k-points) and 1.9 min (bands at 30 k-points) on 16 vCPUs.", "Together these used 2.6 vCPU-hours."]}}